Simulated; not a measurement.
{"formula": "BiPO4", "space_group": "I4_1/amd", "property": "band gap", "method": {"name": "HSE06, without phonons or spin–orbit coupling, but for the values that name the coupling", "program": "dft", "known_error": "In our tests on 56 compounds of Tl, Pb or Bi, HSE06 without spin–orbit coupling missed the measured gap by 0.5 eV on average, and was usually too wide."}, "notes": ["HSE06's band edges were sought on its k-mesh, at points where the ground state's bands lie at or near their edges, and where its own levels pointed to a narrower gap. So a place that symmetry doesn't fix is usually taken from those bands, and is only rough.", "The change that spin–orbit coupling makes to the gap is from HSE06 made self-consistent with it.", "In our tests on 16 gaps under 4 eV, HSE06 with the coupling was 0.2 eV narrower than measured on average, and it can be 1 eV narrower in an ionic crystal.", "Coordinates of k are in the reciprocal axes of the conventional cell."], "caution": "The crystal's structure or ground state is in some doubt; see the notes after the results.", "structure": {"origin_choice": 2, "cell": {"a": 7.115, "c": 6.2}, "sites": [["Bi", "4a", 0, 0.75, 0.125], ["P", "4b", 0, 0.25, 0.375], ["O", "16h", 0, 0.0796, 0.2203]], "relaxed_in": "r²SCAN", "starting_structure": "a calculated one from the Alexandria database"}, "values": {"band_gap_eV": 5.89, "gap_type": "indirect", "valence_top_at": "near k = (0.45, 0.45, 0.52)", "conduction_bottom_at": "near k = (0.38, 0, 0.38)", "least_direct_gap_eV": 6.04, "least_direct_gap_at": "near k = (0.43, 0.35, 0.5)", "band_gap_with_spin_orbit_eV": 4.88, "gap_type_with_spin_orbit": "direct, or nearly so", "least_direct_gap_with_spin_orbit_eV": 4.88}, "measured": ["Measured on BiPO4 (P21/c): band gap 3.87 eV (powder, diffuse reflectance).", "Measured on BiPO4 (phase not stated): band gap 3.85 eV."], "ground_state": {"method": "r²SCAN", "program": "dft", "energy_above_hull_meV_per_atom": 31, "band_gap_eV": 5.08, "band_gap_with_spin_orbit_eV": 4.08, "magnetic_order": "none"}, "notes_on_the_results": {"notes": ["The remaining notes are on the crystal's structure and ground state.", "The crystal lies 31 meV per atom above another structure of this formula, one from the Materials Project in space group P2_1/c."]}, "run_times": {"this_property": ["HSE06 single point with band energies, 2 runs (12 atoms): 9 s (3×3×3 k-mesh, bands at 5 k-points) and 13 s (32 k-points, bands at 6 k-points) on 16 vCPUs.", "HSE06+SOC single point with band energies (12 atoms, 3×3×3 k-mesh, bands at 5 k-points): 53 s on 16 vCPUs (AMD EPYC).", "Together these used 20 vCPU-minutes."]}}